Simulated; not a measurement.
{"material": "amorphous Ta₇₃Y₂₇ oxide", "family": "amorphous high-κ oxides", "design": {"base": "Ta", "second": "Y", "second_percent": 27, "third": null, "third_percent": 0, "fourth": null, "fourth_percent": 0, "nitrogen": 0}, "nominal_atomic_percent": {"O": 69.04, "Ta": 22.6, "Y": 8.36}, "method": "One cell of this glass, which learned potentials quenched from the melt and DFT then relaxed. One cell's values scatter about the glass's. Springs kept the hot anions from pairing. So fast a quench leaves more disorder than a real glass has, and the composition may really crystallise or unmix. VASP then calculated the cells in r²SCAN+rVV10 at one k-point, without spin. A cell counts as relaxed if no force is over 0.15 eV/Å. A learned potential proposes how the ions follow a strain or a field, and directions in which it slides are pinned. That can leave one cell's modulus a fifth too high. The moduli are Voigt's averages, an upper bound. Neighbours are counted within 1.32 times the cation's usual distance to its three nearest anions, and their means are over the cations. The mean bond length averages each kind of bond's median. The formation energy is from the elements' crystals and molecules, whose runs had their own cutoff and k-meshes, with no correction. The electrons' responses are plain r²SCAN's. The spectrum is of independent electrons on a finer mesh, with the empty bands raised by HSE06's shift. Tauc's line is fitted where α is 30,000 to 200,000 per cm, and no gap is given where it ends well below the cells' lowest transitions. The index is at 633 nm, from ε∞ in a finite field, with that spectrum's dispersion.", "check_against_measurements": {"summary": "Against measurements on dense films and bulk glasses of oxides and oxynitrides, this method's mean error, and its root-mean-square error in a change, were: density 1% low and 5% (45 cases); Young's modulus 18% low and 21% (29 cases); index 1% high and 3% (34 cases); dielectric constant κ 3% low and 37% (76 cases); Tauc gap 13% low and 23% (31 cases, and 1 with no value). Over amorphous materials of all sorts, they were 1% high and 2% for 50 bond lengths, and 1% high and 13% for 53 coordination numbers. No formation energy or thermal conductivity was compared.", "properties": {"density": {"bar": "met", "least_change_taken_as_resolved": "12%"}, "Young's modulus": {"bar": "missed, with an error in a change of 21% (23% among films), against a bar of 11% and 64% for predicting no change", "least_change_taken_as_resolved": "26%"}, "refractive index": {"bar": "missed, with an error in a change of 4.1% among films, against a bar of 3.5% and 19% for predicting no change", "least_change_taken_as_resolved": "7%"}, "dielectric constant κ": {"bar": "missed, with an error in a change of 37% (45% among films), against a bar of 15% and 90% for predicting no change", "least_change_taken_as_resolved": "57%"}, "Tauc gap": {"bar": "missed, with an error in a change of 23%, against a bar of 9% and 39% for predicting no change", "least_change_taken_as_resolved": "26%"}, "mean bond length": {"bar": "missed, with an error in a change of 2.7% among films, against a bar of 2% and 22% for predicting no change", "least_change_taken_as_resolved": "4%"}, "mean coordination number": {"bar": "missed, with an error in a change of 13% (15% among films), against a bar of 10% and 69% for predicting no change", "least_change_taken_as_resolved": "17%"}}}, "atoms_in_the_cell": {"O": 67, "Ta": 22, "Y": 8}, "density_g_per_cm3": 6.861, "youngs_modulus_gpa": 92.705, "mean_coordination": 6.0, "mean_bond_length_angstrom": 2.08, "formation_energy_ev_per_atom": -3.242, "bulk_modulus_gpa": 73.725, "shear_modulus_gpa": 35.92, "failures": [], "structure_from_the_learned_potential": {"cubic_cell_side_angstrom": 11.23, "positions_angstrom": {"O": [[3.521, 2.013, 11.043], [10.27, 6.045, 8.673], [2.026, 10.852, 1.302], [5.943, 4.404, 7.511], [0.258, 10.409, 7.312], [11.087, 3.131, 8.48], [11.117, 10.272, 11.062], [8.341, 9.028, 0.545], [3.39, 4.499, 6.308], [10.399, 0.671, 9.099], [10.55, 0.125, 5.088], [10.957, 4.893, 3.172], [4.325, 0.585, 8.881], [5.237, 3.712, 1.946], [1.018, 1.547, 10.849], [7.415, 0.144, 10.624], [10.085, 8.491, 7.049], [1.976, 6.608, 3.779], [0.397, 1.673, 2.769], [6.813, 6.161, 2.379], [8.267, 5.055, 4.09], [6.72, 1.8, 8.249], [9.752, 2.776, 4.886], [9.528, 7.519, 2.761], [2.164, 3.794, 3.242], [6.541, 0.183, 5.707], [9.044, 9.813, 9.248], [10.89, 4.076, 11.144], [8.905, 0.937, 6.989], [7.785, 4.917, 10.045], [1.454, 9.335, 5.192], [4.666, 1.951, 6.42], [6.372, 8.321, 8.944], [1.996, 5.294, 9.344], [6.451, 7.662, 6.047], [3.519, 4.995, 0.476], [7.165, 2.169, 3.085], [9.414, 6.426, 0.425], [1.87, 10.472, 9.529], [4.329, 6.684, 8.268], [8.647, 2.384, 9.772], [6.338, 6.775, 0.039], [5.736, 9.339, 0.292], [3.281, 7.558, 10.709], [5.2, 4.631, 4.263], [8.227, 11.204, 2.52], [0.794, 7.198, 1.358], [11.046, 7.497, 4.835], [7.964, 3.976, 1.539], [1.258, 6.62, 6.874], [5.012, 4.453, 9.769], [10.696, 10.147, 2.294], [6.995, 8.727, 2.879], [10.775, 4.79, 6.17], [9.959, 1.456, 0.635], [0.45, 8.194, 9.676], [9.06, 9.35, 4.489], [1.129, 2.694, 5.575], [6.931, 10.617, 8.342], [6.338, 2.718, 10.815], [8.718, 6.199, 6.228], [3.771, 7.688, 5.922], [4.685, 9.866, 7.136], [4.271, 7.447, 2.257], [8.385, 3.82, 7.586], [7.052, 3.305, 5.29], [2.015, 1.906, 8.126]], "Ta": [[6.845, 3.987, 3.286], [8.401, 0.649, 8.761], [8.846, 4.201, 5.816], [2.647, 0.963, 9.555], [7.17, 9.523, 10.243], [10.652, 2.532, 10.221], [6.964, 3.609, 8.959], [5.562, 0.35, 7.265], [11.212, 6.708, 2.998], [5.885, 7.876, 1.565], [10.426, 6.598, 6.985], [7.827, 5.621, 0.563], [5.278, 8.092, 7.35], [5.032, 3.729, 6.049], [10.766, 9.574, 5.548], [8.903, 9.495, 2.339], [4.66, 3.401, 0.159], [0.561, 3.172, 3.862], [0.341, 0.381, 1.266], [10.98, 9.86, 9.167], [2.046, 7.558, 5.423], [3.636, 5.977, 9.867]], "Y": [[1.497, 4.195, 7.337], [1.831, 9.003, 0.164], [7.86, 1.682, 0.972], [11.15, 1.335, 6.942], [0.071, 6.112, 10.576], [7.822, 7.278, 4.415], [3.638, 5.322, 2.732], [8.296, 0.878, 4.69]]}}, "structure_relaxed_by_dft": {"cubic_cell_side_angstrom": 11.174, "positions_angstrom": {"O": [[3.493, 1.963, 11.056], [10.218, 5.987, 8.627], [2.06, 10.811, 1.25], [5.918, 4.425, 7.467], [0.269, 10.365, 7.249], [11.012, 3.134, 8.436], [11.046, 10.199, 11.018], [8.282, 8.952, 0.53], [3.355, 4.519, 6.25], [10.356, 0.666, 9.066], [10.524, 0.159, 5.032], [10.874, 4.841, 3.151], [4.328, 0.579, 8.88], [5.216, 3.679, 1.959], [1.009, 1.53, 10.802], [7.404, 0.15, 10.571], [10.01, 8.474, 7.008], [1.938, 6.555, 3.75], [0.426, 1.647, 2.764], [6.754, 6.16, 2.364], [8.242, 5.022, 4.049], [6.691, 1.78, 8.21], [9.724, 2.748, 4.858], [9.46, 7.459, 2.74], [2.16, 3.798, 3.263], [6.487, 0.171, 5.672], [9.001, 9.757, 9.196], [10.86, 4.056, 11.139], [8.854, 0.895, 6.948], [7.734, 4.918, 9.985], [1.464, 9.307, 5.119], [4.614, 1.951, 6.405], [6.355, 8.24, 8.886], [1.998, 5.28, 9.313], [6.444, 7.631, 6.01], [3.514, 4.98, 0.483], [7.14, 2.139, 3.087], [9.37, 6.421, 0.402], [1.839, 10.41, 9.456], [4.303, 6.622, 8.195], [8.605, 2.383, 9.746], [6.231, 6.729, 0.032], [5.676, 9.326, 0.271], [3.311, 7.556, 10.65], [5.185, 4.655, 4.248], [8.241, 11.154, 2.476], [0.802, 7.141, 1.336], [10.983, 7.469, 4.807], [7.914, 3.973, 1.521], [1.251, 6.623, 6.852], [4.977, 4.392, 9.706], [10.698, 10.037, 2.314], [6.958, 8.711, 2.855], [10.737, 4.786, 6.11], [9.923, 1.435, 0.64], [0.466, 8.135, 9.617], [9.0, 9.329, 4.46], [1.145, 2.676, 5.578], [6.874, 10.546, 8.313], [6.306, 2.691, 10.758], [8.655, 6.156, 6.204], [3.777, 7.646, 5.848], [4.619, 9.812, 7.113], [4.199, 7.463, 2.268], [8.347, 3.771, 7.553], [7.004, 3.301, 5.274], [2.02, 1.93, 8.138]], "Ta": [[6.807, 3.958, 3.271], [8.362, 0.636, 8.734], [8.807, 4.178, 5.787], [2.64, 0.949, 9.546], [7.124, 9.467, 10.168], [10.599, 2.528, 10.183], [6.912, 3.592, 8.92], [5.508, 0.35, 7.228], [11.158, 6.652, 2.978], [5.814, 7.874, 1.553], [10.369, 6.587, 6.947], [7.775, 5.625, 0.558], [5.247, 8.039, 7.294], [4.998, 3.73, 6.018], [10.731, 9.555, 5.503], [8.876, 9.425, 2.319], [4.63, 3.365, 0.177], [0.556, 3.142, 3.867], [0.347, 0.359, 1.267], [10.945, 9.804, 9.11], [2.041, 7.527, 5.381], [3.649, 5.958, 9.829]], "Y": [[1.492, 4.195, 7.325], [1.827, 8.942, 0.186], [7.821, 1.675, 0.972], [11.086, 1.353, 6.907], [0.091, 6.071, 10.519], [7.779, 7.236, 4.376], [3.619, 5.313, 2.727], [8.258, 0.825, 4.658]]}}, "run_times": ["melt and quench on the learned potential PET-MAD-S 1.6 (with VASP's single points, to correct its pressure), 6 runs (97 to 103 atoms): 7,877 to 10,330 s each on 4 vCPUs (AMD EPYC).", "r²SCAN+rVV10 relaxation in VASP, 6 runs (97 to 103 atoms): 446 to 1,609 s each on 16 vCPUs (AMD EPYC, Intel Xeon).", "r²SCAN response to a field in VASP, 4 runs (97 to 103 atoms): 1,902 to 3,123 s each on 16 vCPUs (AMD EPYC).", "r²SCAN+rVV10 force constants in VASP, 4 runs (97 to 103 atoms): 515 to 903 s each on 16 vCPUs (AMD EPYC).", "r²SCAN+rVV10 elastic constants in VASP, 5 runs (97 to 103 atoms): 842 to 2,065 s each on 16 vCPUs (AMD EPYC, Intel Xeon).", "HSE06 levels in VASP, 4 runs (97 to 103 atoms): 240 to 441 s each on 16 vCPUs (AMD EPYC, Intel Xeon).", "r²SCAN optical spectrum in VASP, 4 runs (97 to 103 atoms): 572 to 1,312 s each on 16 vCPUs (AMD EPYC, Intel Xeon).", "r²SCAN+rVV10 elastic constants in VASP, with no result: 1,283 s on 16 vCPUs (AMD EPYC)."]}